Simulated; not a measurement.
{"formula": "Ca6N3HI2", "space_group": "P-3m1", "property": "electric field gradients and quadrupole couplings", "method": {"name": "r²SCAN", "program": "dft", "known_error": "In our tests on 74 crystals, 83 quadrupole couplings of various elements lay typically 10% from the measured ones, and within 25% four times in five, though small ones can be far off."}, "notes": ["The gradients are for atoms at rest. Vzz is the tensor's principal value of largest size. A coupling is the size of eQVzz/h, for the isotope's tabulated quadrupole moment Q (Stone, IAEA, INDC(NDS)-0833, 2021). A site's number counts its element's sites in the structure's order.", "Spin–orbit coupling is left out, which can move the gradients at and beside I. In our tests it moved some heavy elements' by next to nothing, and Bi's in Bi₂Se₃ by over half.", "Our tests had no ²H, and no ¹⁴N in a molecule. Where water or a CH₃, NH₃ or NH₄ group turns, a measured coupling is an average, and can be far smaller.", "The remaining notes are on the crystal's structure and ground state.", "The gap in r²SCAN is typically 20 to 30% too narrow, by our tests.", "With spin–orbit coupling a gap in r²SCAN is usually too narrow, so it needn't be nearer the real one than the gap without."], "structure": {"cell": {"a": 3.737, "c": 20.302}, "sites": [["Ca", "2c", 0, 0, 0.3014], ["Ca", "2d", "1/3", "2/3", 0.0593], ["Ca", "2d", "1/3", "2/3", 0.5801], ["N", "1a", 0, 0, 0], ["N", "2d", "1/3", "2/3", 0.3607], ["H", "1b", 0, 0, 0.5], ["I", "2d", "1/3", "2/3", 0.8196]], "relaxed_in": "r²SCAN", "starting_structure": "a calculated one, made by putting other elements into a structure from the Materials Project or the Crystallography Open Database and relaxing it with the learned potential PET-OMat"}, "values": {"sites": {"Ca1": {"Vzz_1e21_V_per_m2": 2.03, "asymmetry": 0.0, "isotope": "43Ca", "quadrupole_coupling_size_MHz": 2.0, "highest_NQR_line_MHz": 0.429}, "Ca2": {"Vzz_1e21_V_per_m2": 2.0, "asymmetry": 0.0, "isotope": "43Ca", "quadrupole_coupling_size_MHz": 1.97, "highest_NQR_line_MHz": 0.422}, "Ca3": {"Vzz_1e21_V_per_m2": 3.1, "asymmetry": 0.0, "isotope": "43Ca", "quadrupole_coupling_size_MHz": 3.06, "highest_NQR_line_MHz": 0.656}, "N1": {"Vzz_1e21_V_per_m2": 1.01, "asymmetry": 0.0, "isotope": "14N", "quadrupole_coupling_size_MHz": 0.5, "highest_NQR_line_MHz": 0.375}, "N2": {"Vzz_1e21_V_per_m2": 1.26, "asymmetry": 0.0, "isotope": "14N", "quadrupole_coupling_size_MHz": 0.623, "highest_NQR_line_MHz": 0.467}, "H": {"Vzz_1e21_V_per_m2": 0.0}, "I": {"Vzz_1e21_V_per_m2": 26.4, "asymmetry": 0.0, "Vzz_axis": "along c", "isotope": "127I", "quadrupole_coupling_size_MHz": 439, "highest_NQR_line_MHz": 132}}}, "ground_state": {"method": "r²SCAN", "program": "dft", "energy_above_hull_meV_per_atom": 18, "magnetic_order": "none"}, "notes_on_the_results": {"notes": ["By Löwdin's projections, I's p orbital along the axis of Vzz holds 1.72 electrons, and the two across it 1.84 each on average. These counts move charge from anions to cations, so they compare only between sites with like neighbours, and to about 0.03 electron. In our tests an imbalance of under 0.2 electron followed the gradient poorly.", "At H, Vzz is under 0.005 in size, and is counted as zero."]}, "run_times": {"this_property": ["r²SCAN single point with electric field gradients (12 atoms, 200 k-points): 15 s on 4 vCPUs (Intel Xeon).", "r²SCAN single point (12 atoms, 200 k-points): 23 s on 4 vCPUs (Intel Xeon).", "Together these used 2.5 vCPU-minutes."]}}